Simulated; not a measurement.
{"series": "TiH(N(CH3)2)2Cl* → Ti(N(CH3)2)2Cl* + H*, on the clean faces of conductors", "what_changes": "the face", "about": "These values are gathered from the members' own records, and the series may have further members that aren't given here. A pair of members is compared in the methods that have both. The methods disagree on it if two put it in opposite orders, each by more than any stated margin, and it's otherwise too close to tell if one is within that margin. Signs are counted likewise. A percentage is null where the mean size is within the margin. Agreement between methods doesn't show that they're right.", "quantities": [{"quantity": "the reaction's energy, in eV", "methods_and_checks": ["Plane-wave PAW DFT. rev-vdW-DF2 made the structures and vibrations, from starts that learned potentials proposed, and r²SCAN+rVV10, optB88-vdW and RPBE are single points on those structures. optB88-vdW is close kin to rev-vdW-DF2, so their agreement shows little, and RPBE has no dispersion, so it binds large fragments too weakly. A star marks what is adsorbed. Each fragment is alone in its cell on a clean face, where a film that grows is crowded and rough. Energies are electronic, with no zero-point energy unless they say so. Against 9 binding energies of H, O and small molecules on Ru, Rh and Ir, derived from measurements, the mean absolute error was 0.33 eV (29% of the mean size) in rev-vdW-DF2, 0.49 (43%) in r²SCAN+rVV10, 0.33 (29%) in optB88-vdW and 0.29 (25%) in RPBE. In rev-vdW-DF2, all of them were too strong. RPBE's error is mostly that of NH₃ and two alkanes, which it binds too weakly or not at all. In rev-vdW-DF2, 7 differences between them of over 0.2 eV (0.61 on average) were 25% off, and 100% had the right sign. So rev-vdW-DF2 missed our pass mark (0.2 eV and 25%, with differences under 50% off and 85% right in sign). Trends between faces are barely tested. No measured case had a halogen, a precursor or a large ligand, or was on Mo or a compound. In all 26 whole reactions that were checked against tabulated enthalpies (of metal halides, carbonyls and RuO₄), all four methods put the way from the gaseous precursor to the film too far uphill, by a mean 1.6 to 1.9 eV a molecule (47% to 57% of the mean size). Their spread doesn't show this error, and how it's shared among the steps is unknown."], "members": [{"member": "Al₃Ti(110)", "rev-vdW-DF2": 0.28, "r²SCAN+rVV10": 0.29, "optB88-vdW": 0.3, "RPBE": 0.21}, {"member": "γ-TiAl(110)", "rev-vdW-DF2": -0.09, "r²SCAN+rVV10": -0.12, "optB88-vdW": -0.07, "RPBE": -0.14}], "agreement": {"margin": 0.05, "all methods but RPBE": {"on_each_member's_sign": {"agree": 2, "disagree": 0}, "on_each_pair's_order": {"agree": 1, "disagree": 0}}, "all methods": {"on_each_member's_sign": {"agree": 2, "disagree": 0}, "on_each_pair's_order": {"agree": 1, "disagree": 0}}, "r²SCAN+rVV10 against rev-vdW-DF2": {"on_each_member's_sign": {"agree": 2, "disagree": 0}, "on_each_pair's_order": {"agree": 1, "disagree": 0}, "mean_difference": -0.01, "mean_absolute_difference_as_percent_of_the_mean_size": 10.8, "mean_absolute_difference_in_changes_between_members_as_percent_of_their_mean_size": 10.8}, "optB88-vdW against rev-vdW-DF2": {"on_each_member's_sign": {"agree": 2, "disagree": 0}, "on_each_pair's_order": {"agree": 1, "disagree": 0}, "mean_difference": 0.02, "mean_absolute_difference_as_percent_of_the_mean_size": 10.8, "mean_absolute_difference_in_changes_between_members_as_percent_of_their_mean_size": 0.0}, "RPBE against rev-vdW-DF2": {"on_each_member's_sign": {"agree": 2, "disagree": 0}, "on_each_pair's_order": {"agree": 1, "disagree": 0}, "mean_difference": -0.06, "mean_absolute_difference_as_percent_of_the_mean_size": 32.4, "mean_absolute_difference_in_changes_between_members_as_percent_of_their_mean_size": 5.4}}}, {"quantity": "the barrier, as the rise from the reactants to the highest of them, the top and the products, in eV", "methods_and_checks": ["Plane-wave PAW DFT. rev-vdW-DF2 made the structures and vibrations, from starts that learned potentials proposed, and r²SCAN+rVV10, optB88-vdW and RPBE are single points on those structures. optB88-vdW is close kin to rev-vdW-DF2, so their agreement shows little, and RPBE has no dispersion, so it binds large fragments too weakly. A star marks what is adsorbed. Each fragment is alone in its cell on a clean face, where a film that grows is crowded and rough. Energies are electronic, with no zero-point energy unless they say so. Against 15 barriers of small molecules on Ru, Rh, Ir and NiAl, derived from measurements (three are those of functionals that match molecular beams, one of them RPBE), the mean absolute error was 0.41 eV (46% of the mean size) in rev-vdW-DF2, 0.50 (55%) in r²SCAN+rVV10, 0.35 (39%) in optB88-vdW and 0.16 (18%) in RPBE. On average rev-vdW-DF2 put the 7 from the gas 0.56 eV (77%) too low, the 5 splittings on the surface 0.29 eV (31%) too low and the 3 recombinations 0.28 eV (22%) too high. In rev-vdW-DF2, 29 differences between them of over 0.2 eV (0.87 on average) were 58% off, and 86% had the right sign. So rev-vdW-DF2 missed our pass mark (0.2 eV and 25%, with differences under 50% off and 85% right in sign). RPBE met it. Trends between faces are barely tested. No measured case had a halogen, a precursor or a large ligand, or was on Mo or a silicide. In all 26 whole reactions that were checked against tabulated enthalpies (of metal halides, carbonyls and RuO₄), all four methods put the way from the gaseous precursor to the film too far uphill, by a mean 1.6 to 1.9 eV a molecule (47% to 57% of the mean size). Their spread doesn't show this error, and how it's shared among the steps is unknown."], "members": [{"member": "Al₃Ti(110)", "note": "The top has a moment in r²SCAN+rVV10 that differs from rev-vdW-DF2's by over 2 μB, so that energy may include the slab's own magnetism.", "rev-vdW-DF2": 0.79, "r²SCAN+rVV10": 0.76, "optB88-vdW": 0.81, "RPBE": 0.72}, {"member": "γ-TiAl(110)", "rev-vdW-DF2": 0.29, "r²SCAN+rVV10": 0.28, "optB88-vdW": 0.31, "RPBE": 0.29}], "agreement": {"margin": 0.05, "all methods but RPBE": {"on_each_member's_sign": {"agree": 2, "disagree": 0}, "on_each_pair's_order": {"agree": 1, "disagree": 0}}, "all methods": {"on_each_member's_sign": {"agree": 2, "disagree": 0}, "on_each_pair's_order": {"agree": 1, "disagree": 0}}, "r²SCAN+rVV10 against rev-vdW-DF2": {"on_each_member's_sign": {"agree": 2, "disagree": 0}, "on_each_pair's_order": {"agree": 1, "disagree": 0}, "mean_difference": -0.02, "mean_absolute_difference_as_percent_of_the_mean_size": 3.7, "mean_absolute_difference_in_changes_between_members_as_percent_of_their_mean_size": 4.0}, "optB88-vdW against rev-vdW-DF2": {"on_each_member's_sign": {"agree": 2, "disagree": 0}, "on_each_pair's_order": {"agree": 1, "disagree": 0}, "mean_difference": 0.02, "mean_absolute_difference_as_percent_of_the_mean_size": 3.7, "mean_absolute_difference_in_changes_between_members_as_percent_of_their_mean_size": 0.0}, "RPBE against rev-vdW-DF2": {"on_each_member's_sign": {"agree": 2, "disagree": 0}, "on_each_pair's_order": {"agree": 1, "disagree": 0}, "mean_difference": -0.035, "mean_absolute_difference_as_percent_of_the_mean_size": 6.5, "mean_absolute_difference_in_changes_between_members_as_percent_of_their_mean_size": 14.0}}}]}